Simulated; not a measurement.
{"formula": "Fe2VSe3", "space_group": "P2_1/m", "property": "magnetic ordering temperature, exchange couplings and magnons", "method": {"name": "r²SCAN linear response, with a classical Monte Carlo", "program": "The DFT code and UppASD 6.0.2"}, "notes": ["The spins are turned slightly, with all the electrons free to relax, and the energy is mapped on E = −Σ J e·e over pairs of unit vectors, so a positive J favours parallel spins.", "The Curie–Weiss temperature is much rougher than an ordering temperature, and can have the wrong sign where couplings compete.", "A coupling's neighbours are the number of such pairs that an atom of its first site has, on average.", "An element's sites are numbered as they come in the structure.", "The remaining notes are on the crystal's structure and ground state.", "r²SCAN's large moments can open a gap in a chalcogenide or pnictide of Fe, Co or Ni that is really a metal, as FeSe is, though a real gap may also be over twice as wide.", "r²SCAN+rVV10 can choose the wrong magnetic order, or give one to a crystal that really has none.", "r²SCAN puts the magnetic metals Cr, Fe and Co too low in energy beside many of their compounds, so this crystal's energy above the hull may be too high."], "caution": "Some of these results are doubtful; see the notes after them.", "values": {"neel_temperature_K": 472, "mean_field_temperature_K": 1980, "curie_weiss_temperature_K": -593, "model_keeps_the_order": true, "magnon_bandwidth_meV": 669, "fastest_magnon_speed_km_per_s": 34, "slowest_magnon_speed_km_per_s": 0.84, "mean_spins_with_what_they_induce_μB": {"Fe1": 3.12, "Fe2": 3.38, "V": 1.9}, "chief_couplings": [{"pair": "Fe1–Fe1", "distance_Å": 2.39, "neighbours": 2, "spins": "parallel", "J_meV": 215.5}, {"pair": "Fe1–Fe1", "distance_Å": 3.6, "neighbours": 2, "spins": "parallel", "J_meV": 1.6}, {"pair": "Fe1–V", "distance_Å": 2.7, "neighbours": 1, "spins": "opposed", "J_meV": -128.8}, {"pair": "Fe1–V", "distance_Å": 2.87, "neighbours": 2, "spins": "opposed", "J_meV": -42.7}, {"pair": "Fe1–V", "distance_Å": 5.85, "neighbours": 2, "spins": "opposed", "J_meV": 0.6}, {"pair": "Fe1–V", "distance_Å": 5.85, "neighbours": 2, "spins": "opposed", "J_meV": 0.2}, {"pair": "Fe2–V", "distance_Å": 2.71, "neighbours": 2, "spins": "opposed", "J_meV": -103.9}, {"pair": "Fe2–Fe2", "distance_Å": 2.81, "neighbours": 2, "spins": "opposed", "J_meV": -93.0}, {"pair": "Fe2–Fe2", "distance_Å": 3.6, "neighbours": 2, "spins": "parallel", "J_meV": -43.2}, {"pair": "V–V", "distance_Å": 5.03, "neighbours": 2, "spins": "parallel", "J_meV": -20.9}]}, "structure": {"cell": {"a": 7.163, "b": 3.6, "c": 9.548, "beta": 100.42}, "sites": [["Fe", "2e", 0.0542, 0.25, 0.435], ["Fe", "2e", 0.616, 0.25, 0.0899], ["V", "2e", 0.2272, 0.25, 0.7106], ["Se", "2e", 0.5701, 0.25, 0.8323], ["Se", "2e", 0.7122, 0.25, 0.4768], ["Se", "2e", 0.9476, 0.25, 0.1756]], "relaxed_in": "r²SCAN+rVV10", "starting_structure": "a calculated one from the Alexandria database"}, "ground_state": {"method": "r²SCAN+rVV10", "program": "dft", "energy_above_hull_meV_per_atom": 41, "magnetic_order": "antiferromagnetic"}, "notes_on_the_results": {"notes": ["In this calculation it is an insulator, with a gap of 0.24 eV. That is judged on a k-mesh, between whose points so narrow a gap may close. The moment on Se3 (0.15 μB) counts as induced, and not as a spin. Induced moments are by Hirshfeld's partitioning.", "All of one atom's couplings add up to: Fe1 +615, Fe2 +296, V +368 meV. In such a sum each counts as positive where it favours this order. The model fades them out between 7 and 14 Å, and each sum is of the faded ones, though the chief couplings are given whole. In the model, parallel spins lie 322 meV per spin above this order, with the structure held.", "In the model this order is stable against every small turn, so no spiral, canting or other order lies lower.", "In one direction its order has next to no stiffness, since its layers or chains are hardly coupled or since couplings cancel, and a lone layer or chain of such spins never quite orders. So the Monte Carlo's figure is only an estimate: the temperature at which the order spreads across the finite sample that was simulated, or across one of its layers. Whether and where the real crystal orders would depend on its anisotropy and on quantum fluctuations, which are left out.", "The magnons are from linear spin-wave theory without anisotropy. The highest magnons lie above this calculation's gap of about 0.24 eV, though the theory assumes that they lie far below the electrons' own excitations. So their bandwidth may be far too high.", "The response is on a k-mesh of 70 points, with a smearing of 0.05 eV.", "With the same couplings, quantum spins that all had one S would have mean-field and Curie–Weiss temperatures (S + 1)/S times as large as these classical ones. But the model's moments differ in size, and if the real spins do too, no such factor holds.", "For Cr, Mn, Fe and Ni, r²SCAN's couplings are usually too strong (judging by Alaei et al., arXiv:2504.15764). Classical spins order too low, which partly hides that in the temperature.", "The remaining notes are on the crystal's structure and ground state.", "Against the structure on which the magnetic orders were first compared, the lowest one's relaxation strains the crystal by up to 2.4% and shifts atoms by up to 0.13 Å."]}, "run_times": {"this_property": ["r²SCAN single point (24 atoms, 30 k-points, spin-polarised, light settings): 11 s on 16 vCPUs (Intel Xeon).", "r²SCAN single point with exchange couplings (24 atoms, 70 k-points, spin-polarised): 19 min on 16 vCPUs (Intel Xeon).", "UppASD, classical Heisenberg Monte Carlo temperature scan with the model's ground state and spin waves (12 spins and 1,716 couplings per cell, supercells of some thousands of spins): 5.8 min on 2 vCPUs (AMD EPYC).", "UppASD, classical Heisenberg Monte Carlo temperature scan with the model's ground state and spin waves, repeated with runs 16 times as long (12 spins and 1,716 couplings per cell, supercells of some thousands of spins): 34 min on 4 vCPUs (Intel Xeon).", "Together these used 7.6 vCPU-hours."]}}